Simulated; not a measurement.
{"formula": "B5H9", "space_group": "I4mm", "property": "refractive index and optical absorption", "method": {"name": "r²SCAN+rVV10 by independent particles, moved to HSE06's gap, without excitons, local fields, phonons or spin–orbit coupling", "program": "dft", "known_error": "In our tests on three crystals of molecules or rare-gas atoms the refractive index was 6 to 9% too high, partly because their relaxed cells are denser than the measured ones."}, "notes": ["The onsets rest on HSE06's gap, which is too narrow in such crystals, and leave out excitons, which lower a real edge and so take back much of that error, or reverse it. In our two tests, that gap lay 0.3 and 0.4 eV above the measured edge of absorption.", "The remaining notes are on the crystal's structure and ground state.", "In a crystal of molecules, the gap in r²SCAN+rVV10 was typically 35 to 45% narrower than by G₀W₀ in our tests."], "structure": {"cell": {"a": 7.02, "c": 5.179}, "sites": [["B", "2a", 0, 0, 0], ["B", "8d", 0.1799, 0, 0.2167], ["H", "2a", 0, 0, 0.7717], ["H", "8c", 0.1359, 0.1359, 0.3901], ["H", "8d", 0.3472, 0, 0.1902]], "relaxed_in": "r²SCAN+rVV10", "starting_structure": "a measured one from the Crystallography Open Database"}, "values": {"refractive_index_at_long_wavelengths": 1.65, "electronic_permittivity": 2.71, "refractive_index_at_589_nm": 1.67, "refractive_index_at_589_nm_by_polarisation": {"across c": 1.68, "along c": 1.63}, "birefringence_at_long_wavelengths": 0.051, "birefringence_at_589_nm": 0.055, "abbe_number": 46, "onset_of_direct_absorption_at_1_per_μm_eV": 7.0, "onset_above_band_gap_eV": 0.29, "onset_of_direct_absorption_at_10_per_μm_eV": 7.29, "direct_absorption_at_589_nm_per_μm": 0, "efficiency_of_an_ideal_solar_cell_0.5_μm_thick_by_direct_absorption_percent": 0.0}, "ground_state": {"method": "r²SCAN+rVV10", "program": "dft", "energy_above_hull_meV_per_atom": 33, "magnetic_order": "none"}, "notes_on_the_results": {"notes": ["Every transition is moved up by 0.83 eV, which makes the least direct gap 6.99 eV, as in HSE06. The band gap in HSE06 is 6.70 eV, and without phonons nothing is absorbed between the two.", "The transition across r²SCAN+rVV10's least direct gap, at Γ, is allowed: its Kane energy 2|p|²/m is 1.64 eV, as a mean over polarisations (2.5 across c and 0.00 along c). That is summed over the 2 transitions within about 0.03 eV of the lowest.", "Some polarisation reaches 1 per μm at 6.99 eV, and at 7.27 eV all of them do, a spread of 0.28 eV. By axis, it is first reached at 6.99 eV across c and 7.27 eV along c.", "Up to 14 eV, the mean ε₂, smoothed by 0.1 eV, has peaks of 2.9 at 7.7 eV, 4.3 at 9.1 eV, 5.3 at 9.9 eV and 5.7 at 11.9 eV.", "The remaining notes are on the crystal's structure and ground state.", "Its volume ends 7% smaller than in the measured structure from which it began. The calculation leaves out thermal and zero-point expansion."]}, "run_times": {"this_property": ["HSE06 single point with band energies (14 atoms, 45 k-points, bands at 4 k-points): 7 s on 16 vCPUs (AMD EPYC).", "r²SCAN+rVV10 single point with independent-particle optics (14 atoms, 160 k-points, 80-point k-mesh for the optics, 47 bands, k·p interpolation between the k-points): 23 s on 4 vCPUs (AMD EPYC).", "r²SCAN+rVV10 single point with independent-particle optics (14 atoms, 160 k-points, 1 k-point for the optics, 25 empty bands): 15 s on 4 vCPUs (AMD EPYC).", "Together these used 4.4 vCPU-minutes."]}}